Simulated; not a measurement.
{"formula": "Bi2ZnNiO6", "space_group": "P2_1/c", "property": "electric field gradients and quadrupole couplings", "method": {"name": "r²SCAN+U (U = 2.4 eV on Ni)", "program": "our DFT code", "known_error": "In our tests on 74 crystals, none a known magnet or with a U, 83 quadrupole couplings lay typically 10% from the measured ones, but small ones can be far off, and in four salts with nearly degenerate d orbitals Fe's Mössbauer splittings were mostly 1.6 to 3 times too large."}, "notes": ["The gradients are for atoms at rest. Vzz is the tensor's principal value of largest size. A coupling is the size of eQVzz/h, for the isotope's tabulated quadrupole moment Q (Stone, IAEA, INDC(NDS)-0833, 2021, and for Bi arXiv:2503.19488). A site's number counts its element's sites in the structure's order. The gradients are calculated with harder PAW data than usual, which can change the gradients at elements other than Bi by about a tenth.", "Spin–orbit coupling is left out, which can move the gradients at and beside Bi. In our tests it moved some heavy elements' by next to nothing, and Bi's in Bi₂Se₃ by over half.", "The gradient at Ni is less sure than the known error says. In our repeats of gradients over 0.3 × 10²¹ V/m² that passed our other checks, our DFT code's and VASP's sizes differed by over a quarter at 17 of 48 sites of Ni and 12 of 44 of Ir, against 4% of all others.", "The gradients are those of the magnetic state, whose order, uneven filling of the orbitals or slight distortion can give a site a gradient or an asymmetry that the structure's symmetry forbids. Where it makes a site's atoms differ, the largest is given. An NQR line leaves out the hyperfine field of that order, which would split it.", "The remaining notes are on the crystal's structure and ground state.", "r²SCAN+U can choose the wrong magnetic order, or give one to a crystal that really has none."], "caution": "Some of these results are doubtful; see the notes after them.", "values": {"sites": {"Bi": {"Vzz_1e21_V_per_m2": -17.2, "asymmetry": 0.47, "Vzz_axis": "at 70° to its shortest bond (to O)", "isotope": "209Bi", "quadrupole_coupling_size_MHz": 175, "highest_NQR_line_MHz": 28.7}, "Zn": {"Vzz_1e21_V_per_m2": 3.26, "asymmetry": 0.46, "isotope": "67Zn", "quadrupole_coupling_size_MHz": 9.61, "highest_NQR_line_MHz": 2.78}, "Ni": {"Vzz_1e21_V_per_m2": 1.88, "asymmetry": 0.47, "isotope": "61Ni", "quadrupole_coupling_size_MHz": 7.37, "highest_NQR_line_MHz": 3.82}, "O1": {"Vzz_1e21_V_per_m2": 4.22, "asymmetry": 0.54, "isotope": "17O", "quadrupole_coupling_size_MHz": 2.61, "highest_NQR_line_MHz": 0.745}, "O2": {"Vzz_1e21_V_per_m2": 6.23, "asymmetry": 0.15, "isotope": "17O", "quadrupole_coupling_size_MHz": 3.86, "highest_NQR_line_MHz": 1.15}, "O3": {"Vzz_1e21_V_per_m2": 8.81, "asymmetry": 0.31, "isotope": "17O", "quadrupole_coupling_size_MHz": 5.45, "highest_NQR_line_MHz": 1.61}}}, "structure": {"cell": {"a": 5.349, "b": 5.682, "c": 9.408, "beta": 123.74}, "sites": [["Bi", "4e", 0.2178, 0.058, 0.7335], ["Zn", "2a", 0, 0, 0], ["Ni", "2d", 0.5, 0, 0.5], ["O", "4e", 0.1287, 0.1788, 0.4543], ["O", "4e", 0.2339, 0.6965, 0.4198], ["O", "4e", 0.3898, 0.0646, 0.257]], "relaxed_in": "r²SCAN+U (U = 2.4 eV on Ni)", "starting_structure": "a calculated one from the Open Quantum Materials Database"}, "ground_state": {"method": "r²SCAN+U", "program": "our DFT code", "energy_above_hull_meV_per_atom": 89, "magnetic_order": "antiferromagnetic"}, "notes_on_the_results": {"notes": ["By Löwdin's projections, Bi's p orbital along the axis of Vzz holds 0.57 electrons, and the two across it 0.55 each on average. These counts move charge from anions to cations, so they compare only between sites with like neighbours, and to about 0.03 electron. In our tests an imbalance of under 0.2 electron followed the gradient poorly.", "At Zn, Ni, O1, O2 and O3, a coarser mesh of k-points may change the gradient by up to a quarter, or by 0.04 × 10²¹ V/m² where it is small.", "The remaining notes are on the crystal's structure and ground state.", "The electrons with a U may settle in several states, and this is the lowest that a search found in this cell.", "The crystal comes out as a metal with its U, which suits insulators: a U favours moments, and an order of charges or orbitals that would open a gap can be missed."]}, "run_times": {"this_property": ["Our DFT code, r²SCAN+U single point with electric field gradients (20 atoms, 768 k-points, spin-polarised, 800 eV cutoff): 5.9 min on 32 vCPUs (AMD EPYC).", "Our DFT code, r²SCAN+U single point with electric field gradients (20 atoms, 378 k-points, spin-polarised, 800 eV cutoff): 6.7 min on 16 vCPUs (AMD EPYC).", "Our DFT code, r²SCAN+U single point (20 atoms, 378 k-points, spin-polarised): 2.4 min on 16 vCPUs (AMD EPYC).", "Together these used 5.6 vCPU-hours."]}}